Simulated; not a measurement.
{"material": "amorphous Y₀.₇Hf₀.₃O₁.₆₅ on monolayer MoSe₂", "family": "amorphous insulators on monolayer channels", "design": {"channel": "MoSe2", "host": "Y", "guest": "Hf", "share": 0.3, "nitrogen": 0}, "what": "one periodic stack of amorphous Y₀.₇Hf₀.₃O₁.₆₅ and monolayer MoSe₂, with two interfaces", "formula": "Hf13Mo12Y30H8O75Se24", "method": "A stack is periodic, with one perfect trigonal prismatic sheet of 12 formula units between the two faces of a film of the insulator. The film was melted and quenched alone by the learned potential PET-MAD, with every mass set to 25 u, and four hydrogens on each face, which extra anions balance (two H₂O in an oxide). Restraints kept it within 21 Å, the anions apart, and each hydrogen on an anion near its face. That potential, with D3's dispersion, laid the sheet on the film and set the stack's height. Then r²SCAN+rVV10 relaxed its atoms for up to about eight steps at Γ, and r²SCAN at one other k-point lined up the sheet and the film's middle by the potentials at their atoms. The insulator's edges are medians over 6 cells of the glass alone, which PET-MAD quenched and r²SCAN relaxed. They are from PBE0 with 1/ε∞ of exact exchange, in one snapshot of PET-MAD's zero-point and 300 K vibrations. The sheet is cut from the 2H crystal, as r²SCAN+rVV10 relaxes that. Its edges are the free sheet's in HSE06, each moved as spin–orbit coupling moves r²SCAN's. The code is our DFT code, but for the crystal, the spin–orbit shifts and the glass's ε∞, which are VASP's.", "check_against_measurements": {"summary": "This method failed its check, against 20 barriers for holes by photoemission on MoS₂ and WS₂ of one or more layers. A change of insulator was 1.31 eV off (root mean square), where 0.5 was allowed and predicting no change gives 1.28. The values were 1.0 eV off, and the worst, one each of TiO₂ and ZnO, 2.5 eV. Three changes of channel on silica were 0.95 eV off, against 0.57. Six conduction edges by internal photoemission were from 0.4 eV too low to 1.4 eV too high. These figures are from before hydrogen was tethered to the anions in the melt. The channel's gap, which the barrier for electrons subtracts, is unchecked, as are the density, the permittivity and the bonds.", "properties": {}}, "caveats": ["The barriers rest on the dipoles of the film's faces, which the potential and the assumed amount of hydrogen set, and the standard errors leave that out. The potential feels no long-range field, and nothing keeps a film unpolarised. So a stack's barriers are for the film's middle, between faces whose own can differ by 2 eV. An insulator that is grown on a sheet may meet it quite differently, and its screening of the sheet's gap isn't included.", "A stack has a gap if r²SCAN gives it over 0.3 eV at its one k-point. The others are averaged in, and the mean is unsound if they are the majority.", "By our own rule, a cell is partly crystallised if its cations' strongest Bragg peak is over half a perfect crystal's. Glassy ones have 0.15 to 0.4 of it, and some lie between.", "The hybrid's gaps of these glasses can miss those of real films by about 2 eV either way. Silica's is 9.9 eV against a measured 8.9 (Afanas'ev and Stesmans, 2000).", "The quick quench leaves defects in some films, such as molecules of water, or silicon with under four anions."], "this_stack": {"electron_barrier_ev": 2.889, "hole_barrier_ev": 1.206, "r2scan_gap_at_one_k_point_ev": 1.286}, "mean_of_all_stacks": {"electron_barrier_ev": 2.938, "hole_barrier_ev": 1.156, "percent_with_a_gap": 100.0}, "partly_crystallised": false, "strongest_bragg_peak_of_the_cations": 0.397, "closest_pair_across_without_hydrogen": {"atoms": "Se–O", "angstrom": 3.08}, "hydrogens_on_no_anion": 0, "oxygens_with_two_or_more_hydrogens": 0, "quench_ps": 14.4, "structure_from_learned_potential": {"lattice_angstrom": [[11.46, 0.0, 0.0], [-5.73, 9.924, 0.0], [0.0, 0.0, 23.95]], "sites_fractional": [["Mo", 0.1633, 0.662, 0.0697], ["Se", 0.8336, 0.3316, 0.0003], ["Se", 0.8274, 0.3289, 0.1344], ["Mo", 0.3288, 0.9937, 0.0683], ["Se", 0.9977, 0.663, 0.9998], ["Se", 0.9959, 0.6627, 0.1387], ["Mo", 0.1641, 0.1625, 0.0686], ["Se", 0.8313, 0.8278, 0.9987], ["Se", 0.8292, 0.8298, 0.1367], ["Mo", 0.3299, 0.4949, 0.0689], ["Se", 0.9984, 0.1631, 0.9985], ["Se", 0.995, 0.1596, 0.1373], ["Mo", 0.4959, 0.828, 0.0677], ["Se", 0.1639, 0.4961, 0.0001], ["Se", 0.1637, 0.495, 0.1387], ["Mo", 0.4967, 0.33, 0.0678], ["Se", 0.1626, 0.995, 0.9996], ["Se", 0.164, 0.996, 0.1378], ["Mo", 0.6637, 0.6616, 0.068], ["Se", 0.3293, 0.3292, 0.9989], ["Se", 0.3306, 0.3288, 0.1376], ["Mo", 0.8306, 0.9951, 0.0668], ["Se", 0.496, 0.6606, 0.9992], ["Se", 0.4977, 0.6626, 0.1371], ["Mo", 0.6613, 0.1597, 0.0669], ["Se", 0.3276, 0.8263, 0.9988], ["Se", 0.3319, 0.8299, 0.1381], ["Mo", 0.8301, 0.4989, 0.0684], ["Se", 0.4942, 0.1611, 0.9989], ["Se", 0.4957, 0.1625, 0.1358], ["Mo", 0.997, 0.829, 0.069], ["Se", 0.6642, 0.4957, 0.9983], ["Se", 0.6623, 0.4958, 0.1376], ["Mo", 0.9995, 0.3289, 0.0687], ["Se", 0.6628, 0.9942, 0.9977], ["Se", 0.6641, 0.994, 0.135], ["O", 0.1801, 0.159, 0.4956], ["O", 0.9623, 0.0847, 0.406], ["Y", 0.3865, 0.6362, 0.7295], ["O", 0.436, 0.1848, 0.3831], ["O", 0.1415, 0.6467, 0.2986], ["Hf", 0.1136, 0.9574, 0.6432], ["Hf", 0.0247, 0.4269, 0.6614], ["O", 0.3615, 0.8162, 0.7268], ["Y", 0.0875, 0.1891, 0.5704], ["Hf", 0.5816, 0.285, 0.8286], ["Y", 0.8403, 0.5726, 0.2991], ["O", 0.0764, 0.3624, 0.3806], ["Y", 0.251, 0.5397, 0.3288], ["O", 0.7455, 0.3534, 0.7791], ["Y", 0.841, 0.5872, 0.4472], ["O", 0.0189, 0.9651, 0.572], ["O", 0.3658, 0.478, 0.7914], ["Y", 0.8437, 0.3116, 0.5189], ["O", 0.2745, 0.9719, 0.5853], ["O", 0.7905, 0.6988, 0.6001], ["O", 0.7337, 0.5854, 0.7167], ["O", 0.437, 0.7292, 0.2795], ["O", 0.4859, 0.0848, 0.8013], ["O", 0.0889, 0.3092, 0.8536], ["Y", 0.2967, 0.7983, 0.6405], ["O", 0.5845, 0.5075, 0.4488], ["Y", 0.2842, 0.056, 0.7792], ["O", 0.6361, 0.5276, 0.291], ["O", 0.0849, 0.763, 0.6518], ["Y", 0.1862, 0.7907, 0.3749], ["O", 0.5288, 0.9984, 0.5195], ["Y", 0.864, 0.3383, 0.3777], ["O", 0.3902, 0.2551, 0.2838], ["Y", 0.588, 0.984, 0.7656], ["O", 0.4875, 0.3172, 0.7369], ["O", 0.6531, 0.141, 0.7023], ["O", 0.6283, 0.8354, 0.4824], ["O", 0.1482, 0.965, 0.3984], ["O", 0.2976, 0.9465, 0.3106], ["Hf", 0.2469, 0.305, 0.8282], ["O", 0.6944, 0.2169, 0.5918], ["O", 0.2625, 0.6514, 0.4044], ["O", 0.0675, 0.5733, 0.754], ["Y", 0.8702, 0.2487, 0.2458], ["O", 0.2885, 0.886, 0.456], ["Y", 0.9748, 0.1146, 0.7244], ["Y", 0.9486, 0.3668, 0.8093], ["O", 0.8493, 0.78, 0.2788], ["O", 0.9319, 0.2209, 0.6322], ["O", 0.4798, 0.2032, 0.5087], ["Y", 0.9356, 0.882, 0.3701], ["O", 0.0198, 0.4734, 0.5756], ["Hf", 0.35, 0.276, 0.6666], ["O", 0.5211, 0.6059, 0.5446], ["O", 0.7342, 0.1885, 0.4414], ["O", 0.1377, 0.1541, 0.6567], ["O", 0.0188, 0.3221, 0.731], ["O", 0.5439, 0.9643, 0.3736], ["O", 0.4447, 0.5495, 0.3586], ["O", 0.3355, 0.697, 0.5574], ["O", 0.9024, 0.8106, 0.4621], ["Y", 0.1626, 0.6026, 0.4891], ["Y", 0.7229, 0.7747, 0.6735], ["Y", 0.6073, 0.6978, 0.2994], ["O", 0.3647, 0.2214, 0.8473], ["O", 0.7289, 0.9358, 0.5881], ["O", 0.7579, 0.468, 0.5293], ["O", 0.9625, 0.6983, 0.3698], ["Hf", 0.4799, 0.1052, 0.5763], ["Y", 0.5441, 0.4119, 0.5313], ["O", 0.6109, 0.4746, 0.8343], ["Hf", 0.5367, 0.8468, 0.554], ["O", 0.816, 0.1131, 0.802], ["O", 0.8867, 0.4847, 0.6676], ["O", 0.0733, 0.5553, 0.8662], ["Y", 0.4747, 0.6203, 0.4459], ["O", 0.8669, 0.4016, 0.2866], ["O", 0.699, 0.2713, 0.8864], ["Y", 0.8053, 0.8288, 0.5338], ["O", 0.0864, 0.3232, 0.2669], ["Hf", 0.0476, 0.1963, 0.33], ["O", 0.5038, 0.7243, 0.6413], ["Hf", 0.7265, 0.0845, 0.6384], ["Hf", 0.2647, 0.0986, 0.3376], ["Hf", 0.1386, 0.2749, 0.4469], ["O", 0.9533, 0.4718, 0.4527], ["Y", 0.4741, 0.9316, 0.2915], ["Y", 0.1437, 0.9377, 0.4927], ["Hf", 0.5638, 0.5187, 0.7636], ["O", 0.7427, 0.445, 0.3762], ["O", 0.5952, 0.7084, 0.7503], ["O", 0.5087, 0.9578, 0.6212], ["Y", 0.7354, 0.0007, 0.4082], ["O", 0.7134, 0.8173, 0.3698], ["O", 0.6365, 0.1083, 0.2449], ["O", 0.1269, 0.8425, 0.7887], ["O", 0.3084, 0.3484, 0.5907], ["O", 0.9556, 0.889, 0.6982], ["O", 0.7551, 0.9778, 0.7017], ["O", 0.4325, 0.7747, 0.8207], ["O", 0.2902, 0.0679, 0.6886], ["O", 0.1653, 0.1663, 0.7707], ["O", 0.9921, 0.2446, 0.5049], ["O", 0.2266, 0.5602, 0.656], ["O", 0.2673, 0.4625, 0.4787], ["O", 0.0452, 0.7087, 0.5139], ["Hf", 0.3747, 0.5503, 0.6012], ["Y", 0.4888, 0.0687, 0.4381], ["Y", 0.9591, 0.6832, 0.7287], ["O", 0.2289, 0.2527, 0.3738], ["O", 0.5004, 0.2798, 0.6213], ["Y", 0.675, 0.3385, 0.691], ["Y", 0.211, 0.722, 0.81], ["O", 0.0733, 0.044, 0.3033], ["O", 0.8453, 0.149, 0.3253], ["O", 0.4211, 0.4789, 0.6803], ["Y", 0.5251, 0.3984, 0.3613], ["Y", 0.9217, 0.6091, 0.5859], ["H", 0.9143, 0.8549, 0.2568], ["H", 0.3749, 0.2906, 0.2502], ["H", 0.5967, 0.1435, 0.2192], ["H", 0.1623, 0.6782, 0.2608], ["H", 0.0921, 0.5296, 0.9019], ["H", 0.838, 0.0943, 0.8385], ["H", 0.4665, 0.7392, 0.8487], ["H", 0.6669, 0.2175, 0.9195]]}, "structure_after_r2scan": {"lattice_angstrom": [[11.46, 0.0, 0.0], [-5.73, 9.924, 0.0], [0.0, 0.0, 23.95]], "sites_fractional": [["Mo", 0.2119, 0.6951, 0.0607], ["Se", 0.8814, 0.3639, 0.9909], ["Se", 0.8793, 0.3627, 0.1282], ["Mo", 0.3776, 0.0287, 0.06], ["Se", 0.0465, 0.6964, 0.9907], ["Se", 0.0451, 0.6964, 0.1298], ["Mo", 0.2127, 0.1957, 0.0593], ["Se", 0.88, 0.8622, 0.9899], ["Se", 0.8795, 0.8637, 0.1289], ["Mo", 0.3797, 0.53, 0.0605], ["Se", 0.047, 0.1968, 0.9895], ["Se", 0.0465, 0.194, 0.129], ["Mo", 0.5456, 0.8626, 0.0603], ["Se", 0.2135, 0.5295, 0.9914], ["Se", 0.2126, 0.5283, 0.1303], ["Mo", 0.5464, 0.3645, 0.0588], ["Se", 0.2121, 0.0288, 0.9899], ["Se", 0.2122, 0.0298, 0.1296], ["Mo", 0.713, 0.696, 0.0596], ["Se", 0.3788, 0.3642, 0.9899], ["Se", 0.3796, 0.3623, 0.129], ["Mo", 0.8806, 0.0298, 0.0587], ["Se", 0.5457, 0.6962, 0.9907], ["Se", 0.5472, 0.6966, 0.1298], ["Mo", 0.7117, 0.1958, 0.0591], ["Se", 0.3779, 0.8613, 0.9909], ["Se", 0.3789, 0.8629, 0.1299], ["Mo", 0.8791, 0.5304, 0.0598], ["Se", 0.5429, 0.1949, 0.9903], ["Se", 0.5454, 0.1982, 0.1277], ["Mo", 0.0464, 0.8633, 0.06], ["Se", 0.7138, 0.5303, 0.9894], ["Se", 0.7121, 0.5297, 0.1293], ["Mo", 0.0475, 0.3618, 0.0602], ["Se", 0.7117, 0.0286, 0.9899], ["Se", 0.7152, 0.0304, 0.1284], ["O", 0.1632, 0.1501, 0.4953], ["O", 0.9424, 0.0756, 0.4057], ["Y", 0.377, 0.6301, 0.7345], ["O", 0.4109, 0.1753, 0.3881], ["O", 0.1283, 0.6338, 0.3052], ["Hf", 0.0995, 0.9483, 0.645], ["Hf", 0.0123, 0.4186, 0.6632], ["O", 0.35, 0.8099, 0.731], ["Y", 0.0752, 0.1837, 0.5713], ["Hf", 0.5825, 0.2818, 0.8272], ["Y", 0.8218, 0.5627, 0.3027], ["O", 0.056, 0.351, 0.3754], ["Y", 0.2429, 0.5356, 0.3383], ["O", 0.7403, 0.353, 0.7764], ["Y", 0.827, 0.5774, 0.4506], ["O", 0.0055, 0.9574, 0.5736], ["O", 0.362, 0.4769, 0.7975], ["Y", 0.8248, 0.299, 0.5213], ["O", 0.2588, 0.9613, 0.5879], ["O", 0.7781, 0.6908, 0.6015], ["O", 0.7207, 0.5777, 0.7173], ["O", 0.4218, 0.7182, 0.2833], ["O", 0.4824, 0.0784, 0.8066], ["O", 0.0744, 0.2871, 0.8521], ["Y", 0.2825, 0.7895, 0.6446], ["O", 0.573, 0.4979, 0.4533], ["Y", 0.2815, 0.0499, 0.7816], ["O", 0.6174, 0.5156, 0.2939], ["O", 0.0708, 0.7533, 0.6541], ["Y", 0.1698, 0.7824, 0.3807], ["O", 0.5203, 0.9959, 0.5231], ["Y", 0.8458, 0.3279, 0.3792], ["O", 0.3831, 0.2378, 0.2852], ["Y", 0.5796, 0.9733, 0.7684], ["O", 0.4801, 0.3052, 0.7422], ["O", 0.6402, 0.1315, 0.7064], ["O", 0.6121, 0.8245, 0.4861], ["O", 0.1302, 0.9562, 0.401], ["O", 0.2766, 0.933, 0.3141], ["Hf", 0.2423, 0.2987, 0.829], ["O", 0.6789, 0.2124, 0.5983], ["O", 0.2509, 0.6463, 0.4108], ["O", 0.0557, 0.5658, 0.7563], ["Y", 0.8245, 0.2247, 0.2462], ["O", 0.278, 0.8866, 0.4591], ["Y", 0.9658, 0.1066, 0.7274], ["Y", 0.933, 0.3556, 0.8117], ["O", 0.8302, 0.768, 0.28], ["O", 0.9181, 0.2138, 0.633], ["O", 0.4653, 0.1966, 0.5134], ["Y", 0.9178, 0.8713, 0.3739], ["O", 0.0101, 0.4653, 0.577], ["Hf", 0.3294, 0.2636, 0.6733], ["O", 0.5027, 0.5899, 0.5485], ["O", 0.7178, 0.1808, 0.4438], ["O", 0.1194, 0.1405, 0.6578], ["O", 0.0005, 0.3107, 0.7324], ["O", 0.5254, 0.958, 0.3766], ["O", 0.434, 0.5424, 0.3642], ["O", 0.3227, 0.6868, 0.5614], ["O", 0.8868, 0.8009, 0.4651], ["Y", 0.143, 0.5828, 0.4946], ["Y", 0.7116, 0.7675, 0.6763], ["Y", 0.5921, 0.6877, 0.3035], ["O", 0.3516, 0.2105, 0.8506], ["O", 0.7131, 0.9272, 0.5914], ["O", 0.7463, 0.4573, 0.5329], ["O", 0.9457, 0.6882, 0.3729], ["Hf", 0.4637, 0.097, 0.5806], ["Y", 0.5344, 0.4054, 0.5364], ["O", 0.6049, 0.4664, 0.8362], ["Hf", 0.5218, 0.841, 0.5571], ["O", 0.8041, 0.1013, 0.8054], ["O", 0.8759, 0.4781, 0.6685], ["O", 0.0681, 0.5402, 0.8684], ["Y", 0.4602, 0.6082, 0.452], ["O", 0.8397, 0.3875, 0.2865], ["O", 0.722, 0.2775, 0.8805], ["Y", 0.7924, 0.8235, 0.5365], ["O", 0.0305, 0.272, 0.2554], ["Hf", 0.0191, 0.1806, 0.3263], ["O", 0.4925, 0.7157, 0.6464], ["Hf", 0.7138, 0.0765, 0.6419], ["Hf", 0.2443, 0.0885, 0.3396], ["Hf", 0.1157, 0.2575, 0.4453], ["O", 0.9368, 0.4575, 0.4549], ["Y", 0.4514, 0.9173, 0.2953], ["Y", 0.1296, 0.9299, 0.4956], ["Hf", 0.5542, 0.5109, 0.7656], ["O", 0.7264, 0.4352, 0.3791], ["O", 0.5867, 0.7023, 0.754], ["O", 0.494, 0.9494, 0.6248], ["Y", 0.7148, 0.9903, 0.4114], ["O", 0.6978, 0.8101, 0.3727], ["O", 0.5905, 0.0908, 0.2404], ["O", 0.1177, 0.8371, 0.791], ["O", 0.2908, 0.3397, 0.5973], ["O", 0.9431, 0.88, 0.7013], ["O", 0.7455, 0.972, 0.7047], ["O", 0.4165, 0.7592, 0.824], ["O", 0.276, 0.0558, 0.6908], ["O", 0.1799, 0.1798, 0.7637], ["O", 0.9734, 0.2317, 0.5049], ["O", 0.2145, 0.5526, 0.6606], ["O", 0.2464, 0.4457, 0.4772], ["O", 0.0312, 0.6972, 0.5142], ["Hf", 0.3633, 0.5424, 0.6073], ["Y", 0.4744, 0.0655, 0.4417], ["Y", 0.9453, 0.673, 0.7309], ["O", 0.2068, 0.2443, 0.3693], ["O", 0.4803, 0.2683, 0.626], ["Y", 0.6624, 0.3289, 0.6891], ["Y", 0.1979, 0.7132, 0.8122], ["O", 0.0506, 0.0273, 0.3049], ["O", 0.8147, 0.1341, 0.3269], ["O", 0.4098, 0.4687, 0.6869], ["Y", 0.51, 0.3883, 0.3656], ["Y", 0.9106, 0.6024, 0.5879], ["H", 0.902, 0.8516, 0.2647], ["H", 0.3825, 0.2821, 0.2512], ["H", 0.5511, 0.1474, 0.2354], ["H", 0.1496, 0.6685, 0.2678], ["H", 0.0998, 0.5082, 0.8988], ["H", 0.8327, 0.0893, 0.8418], ["H", 0.4501, 0.7201, 0.8506], ["H", 0.6968, 0.199, 0.903]]}, "definitions": "The barrier for holes is the channel's valence edge less the insulator's, and that for electrons is the insulator's conduction edge less the channel's. By our own rule, the glass's valence edge passes over one filled level for every 20 anions, which in oxides usually puts it 0.2 to 0.7 eV under the highest, and with nitrogen can put it further. Its conduction edge passes over up to as many empty levels that are spread over fewer than ten atoms.", "run_times": ["r²SCAN and HSE06 on the channel in our DFT code, 2 runs (3 to 12 atoms): 10 to 58 s each on 16 vCPUs (AMD EPYC).", "melt, quench and vibrations of the glass with PET-MAD, 6 runs (98 atoms): 1,055 to 2,148 s each on 4 vCPUs (AMD EPYC, Intel Xeon).", "r²SCAN relaxation of the glass in our DFT code, 6 runs (98 atoms): 150 to 453 s each on 16 vCPUs (AMD EPYC, Intel Xeon).", "levels of the glass in our DFT code, once with HSE06 and twice with dielectric-dependent PBE0, 6 runs (98 atoms): 297 to 705 s each on 16 vCPUs (AMD EPYC, Intel Xeon).", "melt and quench of the film with PET-MAD, 16 runs (126 atoms): 687 to 2,467 s each on 4 vCPUs (AMD EPYC, Intel Xeon).", "relaxation of the sheet on the film with PET-MAD and D3, 16 runs (162 atoms): 299 to 613 s each on 4 vCPUs (AMD EPYC, Intel Xeon).", "r²SCAN+rVV10 relaxation of the stack in our DFT code, 16 runs (162 atoms): 86 to 252 s each on 16 vCPUs (AMD EPYC, Intel Xeon)."]}